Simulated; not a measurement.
{"material": "amorphous Hf₀.₈Al₀.₂O₁.₁₆N₀.₅ on GaN", "family": "amorphous insulators on GaN and silicon carbide", "design": {"channel": "GaN", "host": "Hf", "guest": "Al", "share": 0.2, "nitrogen": 0.3}, "what": "one periodic stack of amorphous Hf₀.₈Al₀.₂O₁.₁₆N₀.₅ and GaN(0001), with two interfaces", "formula": "Al8Ga120Hf32H18N142O52", "method": "Quenched from the melt with the learned potential PET-MAD, and partly relaxed in r²SCAN with the channel's inner planes held. The barriers use this stack's line-up, HSE06 edges for the channel, and dielectric-dependent PBE0 edges for the vibrating glass. The channel is two mirrored halves, whose backs are capped with hydrogen and face each other across a gap.", "check_against_measurements": {"summary": "Barriers for holes were compared with 18 photoemission values from three groups, mostly of simple oxides on GaN. A change of insulator within one group's values was 0.63 eV off, against 1.03 eV for predicting no change, but among the metal oxides alone it was hardly better than predicting no change. Barriers for electrons failed the same check (1.6 eV off, no better than no change), and oxynitrides, the interface's own dipole and the other properties are unchecked.", "properties": {"barrier for holes": {"bar": "missed, with an error in a change of 0.63 eV, where 0.5 was allowed and predicting no change gives 1.03", "least_change_taken_as_resolved": "0.65 eV"}}, "failed": {"barrier for electrons": "an error in a change of 1.63 eV, against a bar of 0.50 and 1.60 for predicting no change"}}, "known_limit": "Against 12 measured cases on GaN and SiC, ten of this method's conduction edges were within about 0.8 eV, as often high as low. MgO's was about 3 eV too low, and that of an oxide of Al and Ti 1.5 eV too high. So a change in the barrier for electrons between insulators was no better than predicting none.", "caveats": ["By our own rule, a cell is partly crystallised if its cations' strongest Bragg peak is over half a perfect crystal's. Glassy ones have 0.15 to 0.4 of it, and some lie between.", "The hybrid's gaps of these glasses can miss those of real films by about 2 eV either way. Silica's is 9.9 eV against a measured 8.9 (Afanas'ev and Stesmans, 2000), and MgO's barriers on GaN are 2.3 eV for holes and 0.1 for electrons, against a measured 1.2 and 2.8 (Supardan and colleagues, 2019)."], "against_photoemission": "This very pair wasn't compared. In the check's HfO₂ on GaN, the barrier for holes is 0.31 eV above the median of 2 series of measurements (whose values span 1.3 eV). Nitrogen moves the valence edge, and this design may miss by another amount.", "quench_ps": 13.8, "partly_crystallised": false, "strongest_bragg_peak_of_the_cations": 0.198, "barriers_ev": {"electrons": 0.772, "holes": 0.388}, "r2scan_gap_at_one_k_point_ev": 1.781, "largest_force_left_ev_angstrom": 0.103, "structure_from_learned_potential": {"lattice_angstrom": [[9.567, 5.524, 0.0], [-9.567, 5.524, 0.0], [0.0, 0.0, 44.234]], "sites_fractional": [["Ga", 0.0031, 0.5012, 0.6322], ["Ga", 0.1721, 0.8373, 0.6322], ["Ga", 0.0028, 0.004, 0.6354], ["Ga", 0.1749, 0.3376, 0.6348], ["Ga", 0.3387, 0.6661, 0.6356], ["Ga", 0.3368, 0.1678, 0.6351], ["Ga", 0.5097, 0.5054, 0.6366], ["Ga", 0.6685, 0.8368, 0.6344], ["Ga", 0.4984, 0.0005, 0.6369], ["Ga", 0.6673, 0.3335, 0.626], ["Ga", 0.841, 0.6765, 0.6351], ["Ga", 0.8416, 0.1726, 0.6367], ["N", 0.1711, 0.6683, 0.6198], ["N", 0.3368, 0.003, 0.6189], ["N", 0.1701, 0.1686, 0.6205], ["N", 0.3419, 0.502, 0.6204], ["N", 0.4999, 0.8354, 0.6198], ["N", 0.5021, 0.3371, 0.6191], ["N", 0.6727, 0.6694, 0.6197], ["N", 0.8369, 0.005, 0.6205], ["N", 0.6701, 0.1665, 0.6208], ["N", 0.8352, 0.5046, 0.6201], ["N", 0.0051, 0.8389, 0.6199], ["N", 0.0076, 0.3376, 0.6194], ["Ga", 0.1685, 0.6673, 0.5755], ["Ga", 0.3345, 0.0008, 0.5755], ["Ga", 0.1668, 0.1666, 0.5761], ["Ga", 0.3346, 0.5005, 0.5762], ["Ga", 0.4997, 0.8334, 0.5761], ["Ga", 0.4979, 0.334, 0.5748], ["Ga", 0.6668, 0.6667, 0.576], ["Ga", 0.8338, 0.0004, 0.5762], ["Ga", 0.6668, 0.1636, 0.5754], ["Ga", 0.8351, 0.5027, 0.5746], ["Ga", 0.0006, 0.8346, 0.5756], ["Ga", 0.0011, 0.3331, 0.5756], ["N", 0.0, 0.5, 0.5611], ["N", 0.1667, 0.8333, 0.5611], ["N", 0.0, 0.0, 0.5611], ["N", 0.1667, 0.3333, 0.5611], ["N", 0.3333, 0.6667, 0.5611], ["N", 0.3333, 0.1667, 0.5611], ["N", 0.5, 0.5, 0.5611], ["N", 0.6667, 0.8333, 0.5611], ["N", 0.5, 0.0, 0.5611], ["N", 0.6667, 0.3333, 0.5611], ["N", 0.8333, 0.6667, 0.5611], ["N", 0.8333, 0.1667, 0.5611], ["Ga", 0.0, 0.5, 0.5169], ["Ga", 0.1667, 0.8333, 0.5169], ["Ga", 0.0, 0.0, 0.5169], ["Ga", 0.1667, 0.3333, 0.5169], ["Ga", 0.3333, 0.6667, 0.5169], ["Ga", 0.3333, 0.1667, 0.5169], ["Ga", 0.5, 0.5, 0.5169], ["Ga", 0.6667, 0.8333, 0.5169], ["Ga", 0.5, 0.0, 0.5169], ["Ga", 0.6667, 0.3333, 0.5169], ["Ga", 0.8333, 0.6667, 0.5169], ["Ga", 0.8333, 0.1667, 0.5169], ["N", 0.1667, 0.6667, 0.5024], ["N", 0.3333, 1.0, 0.5024], ["N", 0.1667, 0.1667, 0.5024], ["N", 0.3333, 0.5, 0.5024], ["N", 0.5, 0.8333, 0.5024], ["N", 0.5, 0.3333, 0.5024], ["N", 0.6667, 0.6667, 0.5024], ["N", 0.8333, 1.0, 0.5024], ["N", 0.6667, 0.1667, 0.5024], ["N", 0.8333, 0.5, 0.5024], ["N", 0.0, 0.8333, 0.5024], ["N", 1.0, 0.3333, 0.5024], ["Ga", 0.1667, 0.6667, 0.4582], ["Ga", 0.3333, 1.0, 0.4582], ["Ga", 0.1667, 0.1667, 0.4582], ["Ga", 0.3333, 0.5, 0.4582], ["Ga", 0.5, 0.8333, 0.4582], ["Ga", 0.5, 0.3333, 0.4582], ["Ga", 0.6667, 0.6667, 0.4582], ["Ga", 0.8333, 1.0, 0.4582], ["Ga", 0.6667, 0.1667, 0.4582], ["Ga", 0.8333, 0.5, 0.4582], ["Ga", 0.0, 0.8333, 0.4582], ["Ga", 1.0, 0.3333, 0.4582], ["N", 0.0, 0.5, 0.4437], ["N", 0.1667, 0.8333, 0.4437], ["N", 0.0, 0.0, 0.4437], ["N", 0.1667, 0.3333, 0.4437], ["N", 0.3333, 0.6667, 0.4437], ["N", 0.3333, 0.1667, 0.4437], ["N", 0.5, 0.5, 0.4437], ["N", 0.6667, 0.8333, 0.4437], ["N", 0.5, 0.0, 0.4437], ["N", 0.6667, 0.3333, 0.4437], ["N", 0.8333, 0.6667, 0.4437], ["N", 0.8333, 0.1667, 0.4437], ["Ga", 0.0, 0.5, 0.3994], ["Ga", 0.1667, 0.8333, 0.3994], ["Ga", 0.0, 0.0, 0.3994], ["Ga", 0.1667, 0.3333, 0.3994], ["Ga", 0.3333, 0.6667, 0.3994], ["Ga", 0.3333, 0.1667, 0.3994], ["Ga", 0.5, 0.5, 0.3994], ["Ga", 0.6667, 0.8333, 0.3994], ["Ga", 0.5, 0.0, 0.3994], ["Ga", 0.6667, 0.3333, 0.3994], ["Ga", 0.8333, 0.6667, 0.3994], ["Ga", 0.8333, 0.1667, 0.3994], ["N", 0.1667, 0.6667, 0.385], ["N", 0.3333, 1.0, 0.385], ["N", 0.1667, 0.1667, 0.385], ["N", 0.3333, 0.5, 0.385], ["N", 0.5, 0.8333, 0.385], ["N", 0.5, 0.3333, 0.385], ["N", 0.6667, 0.6667, 0.385], ["N", 0.8333, 1.0, 0.385], ["N", 0.6667, 0.1667, 0.385], ["N", 0.8333, 0.5, 0.385], ["N", 0.0, 0.8333, 0.385], ["N", 1.0, 0.3333, 0.385], ["H", 0.3333, 1.0, 0.3619], ["H", 0.1667, 0.1667, 0.3619], ["H", 0.3333, 0.5, 0.3619], ["H", 0.5, 0.8333, 0.3619], ["H", 0.6667, 0.6667, 0.3619], ["H", 0.6667, 0.1667, 0.3619], ["H", 0.8333, 0.5, 0.3619], ["H", 0.0, 0.8333, 0.3619], ["H", 1.0, 0.3333, 0.3619], ["Ga", 0.9987, 0.496, 0.0015], ["Ga", 0.1591, 0.8275, 0.0004], ["Ga", 0.9915, 0.9922, 0.997], ["Ga", 0.1623, 0.3262, 0.9991], ["Ga", 0.3283, 0.6616, 0.0023], ["Ga", 0.329, 0.1586, 0.0014], ["Ga", 0.4929, 0.4951, 0.9998], ["Ga", 0.6594, 0.8292, 0.9988], ["Ga", 0.4966, 0.9984, 0.0034], ["Ga", 0.6601, 0.3268, 0.0004], ["Ga", 0.8233, 0.6624, 0.0005], ["Ga", 0.8302, 0.1628, 0.9996], ["N", 0.1625, 0.6631, 0.0151], ["N", 0.3263, 0.9925, 0.0156], ["N", 0.1602, 0.1581, 0.0137], ["N", 0.3274, 0.4945, 0.0148], ["N", 0.4948, 0.8291, 0.015], ["N", 0.4953, 0.329, 0.0141], ["N", 0.6588, 0.6633, 0.0148], ["N", 0.828, 0.9945, 0.0138], ["N", 0.6647, 0.1645, 0.0155], ["N", 0.8287, 0.4961, 0.0132], ["N", 0.9919, 0.8287, 0.0144], ["N", 0.9975, 0.3285, 0.0149], ["Ga", 0.1662, 0.6666, 0.0592], ["Ga", 0.332, 0.9989, 0.0594], ["Ga", 0.165, 0.1651, 0.0581], ["Ga", 0.3326, 0.4988, 0.0588], ["Ga", 0.5002, 0.8326, 0.0591], ["Ga", 0.4996, 0.3332, 0.0586], ["Ga", 0.6657, 0.6667, 0.0586], ["Ga", 0.8332, 0.9992, 0.058], ["Ga", 0.6675, 0.167, 0.0592], ["Ga", 0.8328, 0.4998, 0.0584], ["Ga", 0.9989, 0.8336, 0.0584], ["Ga", 1.0, 0.3323, 0.0587], ["N", 0.0, 0.5, 0.0732], ["N", 0.1667, 0.8333, 0.0732], ["N", 0.0, 0.0, 0.0732], ["N", 0.1667, 0.3333, 0.0732], ["N", 0.3333, 0.6667, 0.0732], ["N", 0.3333, 0.1667, 0.0732], ["N", 0.5, 0.5, 0.0732], ["N", 0.6667, 0.8333, 0.0732], ["N", 0.5, 0.0, 0.0732], ["N", 0.6667, 0.3333, 0.0732], ["N", 0.8333, 0.6667, 0.0732], ["N", 0.8333, 0.1667, 0.0732], ["Ga", 0.0, 0.5, 0.1174], ["Ga", 0.1667, 0.8333, 0.1174], ["Ga", 0.0, 0.0, 0.1174], ["Ga", 0.1667, 0.3333, 0.1174], ["Ga", 0.3333, 0.6667, 0.1174], ["Ga", 0.3333, 0.1667, 0.1174], ["Ga", 0.5, 0.5, 0.1174], ["Ga", 0.6667, 0.8333, 0.1174], ["Ga", 0.5, 0.0, 0.1174], ["Ga", 0.6667, 0.3333, 0.1174], ["Ga", 0.8333, 0.6667, 0.1174], ["Ga", 0.8333, 0.1667, 0.1174], ["N", 0.1667, 0.6667, 0.1319], ["N", 0.3333, 1.0, 0.1319], ["N", 0.1667, 0.1667, 0.1319], ["N", 0.3333, 0.5, 0.1319], ["N", 0.5, 0.8333, 0.1319], ["N", 0.5, 0.3333, 0.1319], ["N", 0.6667, 0.6667, 0.1319], ["N", 0.8333, 1.0, 0.1319], ["N", 0.6667, 0.1667, 0.1319], ["N", 0.8333, 0.5, 0.1319], ["N", 0.0, 0.8333, 0.1319], ["N", 1.0, 0.3333, 0.1319], ["Ga", 0.1667, 0.6667, 0.1761], ["Ga", 0.3333, 1.0, 0.1761], ["Ga", 0.1667, 0.1667, 0.1761], ["Ga", 0.3333, 0.5, 0.1761], ["Ga", 0.5, 0.8333, 0.1761], ["Ga", 0.5, 0.3333, 0.1761], ["Ga", 0.6667, 0.6667, 0.1761], ["Ga", 0.8333, 1.0, 0.1761], ["Ga", 0.6667, 0.1667, 0.1761], ["Ga", 0.8333, 0.5, 0.1761], ["Ga", 0.0, 0.8333, 0.1761], ["Ga", 1.0, 0.3333, 0.1761], ["N", 0.0, 0.5, 0.1906], ["N", 0.1667, 0.8333, 0.1906], ["N", 0.0, 0.0, 0.1906], ["N", 0.1667, 0.3333, 0.1906], ["N", 0.3333, 0.6667, 0.1906], ["N", 0.3333, 0.1667, 0.1906], ["N", 0.5, 0.5, 0.1906], ["N", 0.6667, 0.8333, 0.1906], ["N", 0.5, 0.0, 0.1906], ["N", 0.6667, 0.3333, 0.1906], ["N", 0.8333, 0.6667, 0.1906], ["N", 0.8333, 0.1667, 0.1906], ["Ga", 0.0, 0.5, 0.2349], ["Ga", 0.1667, 0.8333, 0.2349], ["Ga", 0.0, 0.0, 0.2349], ["Ga", 0.1667, 0.3333, 0.2349], ["Ga", 0.3333, 0.6667, 0.2349], ["Ga", 0.3333, 0.1667, 0.2349], ["Ga", 0.5, 0.5, 0.2349], ["Ga", 0.6667, 0.8333, 0.2349], ["Ga", 0.5, 0.0, 0.2349], ["Ga", 0.6667, 0.3333, 0.2349], ["Ga", 0.8333, 0.6667, 0.2349], ["Ga", 0.8333, 0.1667, 0.2349], ["N", 0.1667, 0.6667, 0.2493], ["N", 0.3333, 1.0, 0.2493], ["N", 0.1667, 0.1667, 0.2493], ["N", 0.3333, 0.5, 0.2493], ["N", 0.5, 0.8333, 0.2493], ["N", 0.5, 0.3333, 0.2493], ["N", 0.6667, 0.6667, 0.2493], ["N", 0.8333, 1.0, 0.2493], ["N", 0.6667, 0.1667, 0.2493], ["N", 0.8333, 0.5, 0.2493], ["N", 0.0, 0.8333, 0.2493], ["N", 1.0, 0.3333, 0.2493], ["H", 0.3333, 1.0, 0.2724], ["H", 0.1667, 0.1667, 0.2724], ["H", 0.3333, 0.5, 0.2724], ["H", 0.5, 0.8333, 0.2724], ["H", 0.6667, 0.6667, 0.2724], ["H", 0.6667, 0.1667, 0.2724], ["H", 0.8333, 0.5, 0.2724], ["H", 0.0, 0.8333, 0.2724], ["H", 1.0, 0.3333, 0.2724], ["Hf", 0.9194, 0.0996, 0.8163], ["O", 0.8516, 0.713, 0.6773], ["O", 0.9089, 0.6128, 0.9021], ["O", 0.1673, 0.8305, 0.6751], ["O", 0.0037, 0.3936, 0.9029], ["Hf", 0.5114, 0.3148, 0.7026], ["Hf", 0.7682, 0.6144, 0.8688], ["O", 0.798, 0.668, 0.958], ["O", 0.1638, 0.5182, 0.8488], ["O", 0.6842, 0.2498, 0.9034], ["N", 0.4719, 0.6755, 0.8422], ["O", 0.8628, 0.3535, 0.7866], ["Hf", 0.105, 0.3134, 0.8692], ["O", 0.4217, 0.4576, 0.7958], ["O", 0.616, 0.0683, 0.8426], ["Hf", 0.979, 0.7886, 0.9332], ["Hf", 0.1466, 0.0377, 0.7595], ["O", 0.1081, 0.7393, 0.8499], ["O", 0.0571, 0.1668, 0.9018], ["O", 0.6116, 0.3001, 0.7865], ["O", 0.3706, 0.2068, 0.9042], ["O", 0.7839, 0.7763, 0.7258], ["Hf", 0.6309, 0.655, 0.9328], ["Hf", 0.4484, 0.8076, 0.7643], ["N", 0.4464, 0.9682, 0.9033], ["Hf", 0.3173, 0.9922, 0.702], ["O", 0.4493, 0.6693, 0.7323], ["O", 0.0883, 0.8722, 0.7284], ["O", 0.4854, 0.9981, 0.9614], ["N", 0.906, 0.2486, 0.7371], ["O", 0.0059, 0.013, 0.6784], ["Hf", 0.4877, 0.1457, 0.9308], ["Hf", 0.7997, 0.4886, 0.8044], ["Hf", 0.0226, 0.1935, 0.7025], ["O", 0.5073, 0.0121, 0.7831], ["Hf", 0.2511, 0.8871, 0.8811], ["O", 0.1976, 0.6971, 0.9023], ["Hf", 0.7868, 0.9063, 0.7596], ["N", 0.8309, 0.4702, 0.8496], ["N", 0.6741, 0.2927, 0.7217], ["Al", 0.3016, 0.6717, 0.8296], ["N", 0.4745, 0.9831, 0.679], ["Al", 0.2666, 0.3241, 0.8128], ["N", 0.178, 0.3261, 0.9563], ["N", 0.3144, 0.8212, 0.7308], ["Al", 0.445, 0.3191, 0.8725], ["N", 0.6449, 0.836, 0.9548], ["O", 0.6821, 0.5779, 0.8223], ["Al", 0.5543, 0.6246, 0.8108], ["Al", 0.6851, 0.6846, 0.6914], ["Al", 0.4338, 0.5671, 0.8773], ["N", 0.3646, 0.1691, 0.6765], ["Hf", 0.137, 0.7264, 0.7635], ["O", 0.7843, 0.0709, 0.7836], ["Hf", 0.1781, 0.4874, 0.9353], ["O", 0.4999, 0.5096, 0.9586], ["O", 0.3106, 0.3464, 0.8522], ["N", 0.8253, 0.1595, 0.9567], ["O", 0.5247, 0.2408, 0.8492], ["N", 0.9808, 0.9867, 0.952], ["Al", 0.9511, 0.8657, 0.704], ["O", 0.3202, 0.6638, 0.9584], ["Hf", 0.9189, 0.9672, 0.8799], ["Hf", 0.5824, 0.8867, 0.8648], ["Hf", 0.1662, 0.6655, 0.6967], ["O", 0.9907, 0.5199, 0.674], ["Hf", 0.3545, 0.4943, 0.7065], ["O", 0.3304, 0.1394, 0.9591], ["Hf", 0.5116, 0.8412, 0.6987], ["O", 0.005, 0.4787, 0.9589], ["O", 0.1925, 0.3371, 0.6775], ["N", 0.3503, 0.1465, 0.7378], ["Hf", 0.463, 0.8367, 0.9356], ["O", 0.9837, 0.0366, 0.7342], ["N", 0.6511, 0.8161, 0.6758], ["O", 0.2049, 0.9213, 0.7852], ["O", 0.1861, 0.3619, 0.7349], ["O", 0.765, 0.9914, 0.9013], ["N", 0.9626, 0.9597, 0.7919], ["O", 0.255, 0.9998, 0.843], ["O", 0.3836, 0.8544, 0.8448], ["Hf", 0.7036, 0.184, 0.7612], ["N", 0.3238, 0.643, 0.6795], ["Hf", 0.4374, 0.0512, 0.8229], ["O", 0.4768, 0.4313, 0.7346], ["Hf", 0.4481, 0.3063, 0.7688], ["O", 0.1001, 0.3, 0.8021], ["N", 0.8801, 0.215, 0.6778], ["Hf", 0.1755, 0.1593, 0.9357], ["O", 0.1222, 0.8027, 0.9599], ["O", 0.5099, 0.7285, 0.9017], ["N", 0.5344, 0.5043, 0.6804], ["O", 0.6344, 0.9492, 0.7377], ["O", 0.9056, 0.2441, 0.8513], ["Al", 0.8114, 0.9995, 0.9413], ["Hf", 0.835, 0.3216, 0.9374], ["O", 0.6127, 0.765, 0.784], ["Hf", 0.0476, 0.8487, 0.8184], ["N", 0.9644, 0.6702, 0.7925], ["Hf", 0.0545, 0.3952, 0.7627], ["O", 0.656, 0.3023, 0.9578], ["O", 0.8039, 0.772, 0.9034], ["N", 0.5636, 0.5094, 0.8865], ["O", 0.7718, 0.9451, 0.8458], ["N", 0.0498, 0.5463, 0.7346], ["N", 0.266, 0.6784, 0.7891], ["O", 0.2742, 0.1881, 0.7939], ["Hf", 0.0356, 0.5678, 0.8747], ["O", 0.1053, 0.9317, 0.9007], ["Hf", 0.7314, 0.2591, 0.8605], ["Hf", 0.8697, 0.361, 0.7046], ["O", 0.2724, 0.4651, 0.8979], ["O", 0.0565, 0.1164, 0.8487], ["O", 0.9055, 0.8083, 0.8517]]}, "structure_after_r2scan": {"lattice_angstrom": [[9.567, 5.524, 0.0], [-9.567, 5.524, 0.0], [0.0, 0.0, 44.234]], "sites_fractional": [["Ga", 0.0049, 0.503, 0.6322], ["Ga", 0.1737, 0.8391, 0.6323], ["Ga", 0.0044, 0.0054, 0.6354], ["Ga", 0.1763, 0.3389, 0.6349], ["Ga", 0.3396, 0.667, 0.6357], ["Ga", 0.3393, 0.1693, 0.635], ["Ga", 0.5111, 0.5066, 0.6366], ["Ga", 0.6704, 0.8379, 0.6344], ["Ga", 0.4999, 0.0014, 0.6366], ["Ga", 0.6681, 0.3345, 0.6262], ["Ga", 0.8427, 0.6782, 0.6352], ["Ga", 0.844, 0.1746, 0.6367], ["N", 0.1727, 0.6703, 0.6197], ["N", 0.3382, 0.0041, 0.6188], ["N", 0.1718, 0.17, 0.6205], ["N", 0.3431, 0.5032, 0.6204], ["N", 0.5014, 0.8359, 0.6197], ["N", 0.5035, 0.3388, 0.6189], ["N", 0.6745, 0.6706, 0.6196], ["N", 0.839, 0.0065, 0.6204], ["N", 0.6719, 0.168, 0.6207], ["N", 0.8366, 0.506, 0.6202], ["N", 0.0068, 0.8403, 0.6198], ["N", 0.0099, 0.3399, 0.6193], ["Ga", 0.1689, 0.6677, 0.5756], ["Ga", 0.3346, 0.0008, 0.5755], ["Ga", 0.1669, 0.1669, 0.5763], ["Ga", 0.3347, 0.5006, 0.5763], ["Ga", 0.4997, 0.8333, 0.5762], ["Ga", 0.4981, 0.3343, 0.5749], ["Ga", 0.667, 0.6669, 0.5761], ["Ga", 0.834, 0.0006, 0.5764], ["Ga", 0.6669, 0.1637, 0.5756], ["Ga", 0.8352, 0.503, 0.5749], ["Ga", 0.0008, 0.8349, 0.5757], ["Ga", 0.0015, 0.3334, 0.5757], ["N", 0.0, 0.5, 0.5611], ["N", 0.1667, 0.8333, 0.5611], ["N", 0.0, 0.0, 0.5611], ["N", 0.1667, 0.3333, 0.5611], ["N", 0.3333, 0.6667, 0.5611], ["N", 0.3333, 0.1667, 0.5611], ["N", 0.5, 0.5, 0.5611], ["N", 0.6667, 0.8333, 0.5611], ["N", 0.5, 0.0, 0.5611], ["N", 0.6667, 0.3333, 0.5611], ["N", 0.8333, 0.6667, 0.5611], ["N", 0.8333, 0.1667, 0.5611], ["Ga", 0.0, 0.5, 0.5169], ["Ga", 0.1667, 0.8333, 0.5169], ["Ga", 0.0, 0.0, 0.5169], ["Ga", 0.1667, 0.3333, 0.5169], ["Ga", 0.3333, 0.6667, 0.5169], ["Ga", 0.3333, 0.1667, 0.5169], ["Ga", 0.5, 0.5, 0.5169], ["Ga", 0.6667, 0.8333, 0.5169], ["Ga", 0.5, 0.0, 0.5169], ["Ga", 0.6667, 0.3333, 0.5169], ["Ga", 0.8333, 0.6667, 0.5169], ["Ga", 0.8333, 0.1667, 0.5169], ["N", 0.1667, 0.6667, 0.5024], ["N", 0.3333, 1.0, 0.5024], ["N", 0.1667, 0.1667, 0.5024], ["N", 0.3333, 0.5, 0.5024], ["N", 0.5, 0.8333, 0.5024], ["N", 0.5, 0.3333, 0.5024], ["N", 0.6667, 0.6667, 0.5024], ["N", 0.8333, 1.0, 0.5024], ["N", 0.6667, 0.1667, 0.5024], ["N", 0.8333, 0.5, 0.5024], ["N", 0.0, 0.8333, 0.5024], ["N", 1.0, 0.3333, 0.5024], ["Ga", 0.1667, 0.6667, 0.4582], ["Ga", 0.3333, 1.0, 0.4582], ["Ga", 0.1667, 0.1667, 0.4582], ["Ga", 0.3333, 0.5, 0.4582], ["Ga", 0.5, 0.8333, 0.4582], ["Ga", 0.5, 0.3333, 0.4582], ["Ga", 0.6667, 0.6667, 0.4582], ["Ga", 0.8333, 1.0, 0.4582], ["Ga", 0.6667, 0.1667, 0.4582], ["Ga", 0.8333, 0.5, 0.4582], ["Ga", 0.0, 0.8333, 0.4582], ["Ga", 1.0, 0.3333, 0.4582], ["N", 0.0, 0.5, 0.4437], ["N", 0.1667, 0.8333, 0.4437], ["N", 0.0, 0.0, 0.4437], ["N", 0.1667, 0.3333, 0.4437], ["N", 0.3333, 0.6667, 0.4437], ["N", 0.3333, 0.1667, 0.4437], ["N", 0.5, 0.5, 0.4437], ["N", 0.6667, 0.8333, 0.4437], ["N", 0.5, 0.0, 0.4437], ["N", 0.6667, 0.3333, 0.4437], ["N", 0.8333, 0.6667, 0.4437], ["N", 0.8333, 0.1667, 0.4437], ["Ga", 0.0, 0.5, 0.3994], ["Ga", 0.1667, 0.8333, 0.3994], ["Ga", 0.0, 0.0, 0.3994], ["Ga", 0.1667, 0.3333, 0.3994], ["Ga", 0.3333, 0.6667, 0.3994], ["Ga", 0.3333, 0.1667, 0.3994], ["Ga", 0.5, 0.5, 0.3994], ["Ga", 0.6667, 0.8333, 0.3994], ["Ga", 0.5, 0.0, 0.3994], ["Ga", 0.6667, 0.3333, 0.3994], ["Ga", 0.8333, 0.6667, 0.3994], ["Ga", 0.8333, 0.1667, 0.3994], ["N", 0.1667, 0.6667, 0.385], ["N", 0.3333, 1.0, 0.385], ["N", 0.1667, 0.1667, 0.385], ["N", 0.3333, 0.5, 0.385], ["N", 0.5, 0.8333, 0.385], ["N", 0.5, 0.3333, 0.385], ["N", 0.6667, 0.6667, 0.385], ["N", 0.8333, 1.0, 0.385], ["N", 0.6667, 0.1667, 0.385], ["N", 0.8333, 0.5, 0.385], ["N", 0.0, 0.8333, 0.385], ["N", 1.0, 0.3333, 0.385], ["H", 0.3333, 1.0, 0.3619], ["H", 0.1667, 0.1667, 0.3619], ["H", 0.3333, 0.5, 0.3619], ["H", 0.5, 0.8333, 0.3619], ["H", 0.6667, 0.6667, 0.3619], ["H", 0.6667, 0.1667, 0.3619], ["H", 0.8333, 0.5, 0.3619], ["H", 0.0, 0.8333, 0.3619], ["H", 1.0, 0.3333, 0.3619], ["Ga", 0.9983, 0.4963, 0.0013], ["Ga", 0.1588, 0.8279, 0.0003], ["Ga", 0.9909, 0.9923, 0.9969], ["Ga", 0.1623, 0.3265, 0.9989], ["Ga", 0.3281, 0.6619, 0.0021], ["Ga", 0.3295, 0.1596, 0.0006], ["Ga", 0.4932, 0.4959, 0.9997], ["Ga", 0.6588, 0.8295, 0.9986], ["Ga", 0.4959, 0.9988, 0.003], ["Ga", 0.6604, 0.3276, 0.9999], ["Ga", 0.8232, 0.6632, 0.0003], ["Ga", 0.8299, 0.1635, 0.9994], ["N", 0.1624, 0.6634, 0.015], ["N", 0.3261, 0.9934, 0.0154], ["N", 0.1607, 0.1585, 0.0135], ["N", 0.3276, 0.4952, 0.0148], ["N", 0.4943, 0.8297, 0.0149], ["N", 0.4956, 0.3295, 0.0139], ["N", 0.6588, 0.6639, 0.0148], ["N", 0.8278, 0.9951, 0.0138], ["N", 0.6639, 0.1648, 0.0153], ["N", 0.8286, 0.4969, 0.0132], ["N", 0.9917, 0.829, 0.0143], ["N", 0.9973, 0.3291, 0.0149], ["Ga", 0.1662, 0.6666, 0.059], ["Ga", 0.3319, 0.9991, 0.0591], ["Ga", 0.1651, 0.1651, 0.0579], ["Ga", 0.3325, 0.4988, 0.0587], ["Ga", 0.5001, 0.8328, 0.059], ["Ga", 0.4996, 0.3331, 0.0584], ["Ga", 0.6657, 0.6669, 0.0585], ["Ga", 0.8331, 0.9993, 0.0579], ["Ga", 0.6674, 0.167, 0.059], ["Ga", 0.8327, 0.4999, 0.0583], ["Ga", 0.9987, 0.8337, 0.0583], ["Ga", 1.0, 0.3323, 0.0586], ["N", 0.0, 0.5, 0.0732], ["N", 0.1667, 0.8333, 0.0732], ["N", 0.0, 0.0, 0.0732], ["N", 0.1667, 0.3333, 0.0732], ["N", 0.3333, 0.6667, 0.0732], ["N", 0.3333, 0.1667, 0.0732], ["N", 0.5, 0.5, 0.0732], ["N", 0.6667, 0.8333, 0.0732], ["N", 0.5, 0.0, 0.0732], ["N", 0.6667, 0.3333, 0.0732], ["N", 0.8333, 0.6667, 0.0732], ["N", 0.8333, 0.1667, 0.0732], ["Ga", 0.0, 0.5, 0.1174], ["Ga", 0.1667, 0.8333, 0.1174], ["Ga", 0.0, 0.0, 0.1174], ["Ga", 0.1667, 0.3333, 0.1174], ["Ga", 0.3333, 0.6667, 0.1174], ["Ga", 0.3333, 0.1667, 0.1174], ["Ga", 0.5, 0.5, 0.1174], ["Ga", 0.6667, 0.8333, 0.1174], ["Ga", 0.5, 0.0, 0.1174], ["Ga", 0.6667, 0.3333, 0.1174], ["Ga", 0.8333, 0.6667, 0.1174], ["Ga", 0.8333, 0.1667, 0.1174], ["N", 0.1667, 0.6667, 0.1319], ["N", 0.3333, 1.0, 0.1319], ["N", 0.1667, 0.1667, 0.1319], ["N", 0.3333, 0.5, 0.1319], ["N", 0.5, 0.8333, 0.1319], ["N", 0.5, 0.3333, 0.1319], ["N", 0.6667, 0.6667, 0.1319], ["N", 0.8333, 1.0, 0.1319], ["N", 0.6667, 0.1667, 0.1319], ["N", 0.8333, 0.5, 0.1319], ["N", 0.0, 0.8333, 0.1319], ["N", 1.0, 0.3333, 0.1319], ["Ga", 0.1667, 0.6667, 0.1761], ["Ga", 0.3333, 1.0, 0.1761], ["Ga", 0.1667, 0.1667, 0.1761], ["Ga", 0.3333, 0.5, 0.1761], ["Ga", 0.5, 0.8333, 0.1761], ["Ga", 0.5, 0.3333, 0.1761], ["Ga", 0.6667, 0.6667, 0.1761], ["Ga", 0.8333, 1.0, 0.1761], ["Ga", 0.6667, 0.1667, 0.1761], ["Ga", 0.8333, 0.5, 0.1761], ["Ga", 0.0, 0.8333, 0.1761], ["Ga", 1.0, 0.3333, 0.1761], ["N", 0.0, 0.5, 0.1906], ["N", 0.1667, 0.8333, 0.1906], ["N", 0.0, 0.0, 0.1906], ["N", 0.1667, 0.3333, 0.1906], ["N", 0.3333, 0.6667, 0.1906], ["N", 0.3333, 0.1667, 0.1906], ["N", 0.5, 0.5, 0.1906], ["N", 0.6667, 0.8333, 0.1906], ["N", 0.5, 0.0, 0.1906], ["N", 0.6667, 0.3333, 0.1906], ["N", 0.8333, 0.6667, 0.1906], ["N", 0.8333, 0.1667, 0.1906], ["Ga", 0.0, 0.5, 0.2349], ["Ga", 0.1667, 0.8333, 0.2349], ["Ga", 0.0, 0.0, 0.2349], ["Ga", 0.1667, 0.3333, 0.2349], ["Ga", 0.3333, 0.6667, 0.2349], ["Ga", 0.3333, 0.1667, 0.2349], ["Ga", 0.5, 0.5, 0.2349], ["Ga", 0.6667, 0.8333, 0.2349], ["Ga", 0.5, 0.0, 0.2349], ["Ga", 0.6667, 0.3333, 0.2349], ["Ga", 0.8333, 0.6667, 0.2349], ["Ga", 0.8333, 0.1667, 0.2349], ["N", 0.1667, 0.6667, 0.2493], ["N", 0.3333, 1.0, 0.2493], ["N", 0.1667, 0.1667, 0.2493], ["N", 0.3333, 0.5, 0.2493], ["N", 0.5, 0.8333, 0.2493], ["N", 0.5, 0.3333, 0.2493], ["N", 0.6667, 0.6667, 0.2493], ["N", 0.8333, 1.0, 0.2493], ["N", 0.6667, 0.1667, 0.2493], ["N", 0.8333, 0.5, 0.2493], ["N", 0.0, 0.8333, 0.2493], ["N", 1.0, 0.3333, 0.2493], ["H", 0.3333, 1.0, 0.2724], ["H", 0.1667, 0.1667, 0.2724], ["H", 0.3333, 0.5, 0.2724], ["H", 0.5, 0.8333, 0.2724], ["H", 0.6667, 0.6667, 0.2724], ["H", 0.6667, 0.1667, 0.2724], ["H", 0.8333, 0.5, 0.2724], ["H", 0.0, 0.8333, 0.2724], ["H", 1.0, 0.3333, 0.2724], ["Hf", 0.9189, 0.1022, 0.8164], ["O", 0.8551, 0.7171, 0.6772], ["O", 0.9091, 0.6129, 0.9023], ["O", 0.1712, 0.8354, 0.675], ["O", 0.0064, 0.3967, 0.9031], ["Hf", 0.5136, 0.3186, 0.7032], ["Hf", 0.7693, 0.6168, 0.8683], ["O", 0.799, 0.6699, 0.9581], ["O", 0.1674, 0.524, 0.8491], ["O", 0.687, 0.252, 0.9029], ["N", 0.4754, 0.6799, 0.8426], ["O", 0.8663, 0.3588, 0.7865], ["Hf", 0.1058, 0.3159, 0.8689], ["O", 0.4233, 0.4647, 0.7961], ["O", 0.6171, 0.0706, 0.842], ["Hf", 0.9787, 0.7855, 0.9327], ["Hf", 0.1507, 0.0438, 0.7594], ["O", 0.1097, 0.7459, 0.8509], ["O", 0.0592, 0.17, 0.9017], ["O", 0.6161, 0.3097, 0.785], ["O", 0.3744, 0.2, 0.9024], ["O", 0.787, 0.7778, 0.7259], ["Hf", 0.6308, 0.6555, 0.9324], ["Hf", 0.4522, 0.8124, 0.7641], ["N", 0.4559, 0.9696, 0.9021], ["Hf", 0.3212, 0.9959, 0.702], ["O", 0.4512, 0.6735, 0.7319], ["O", 0.0936, 0.8785, 0.7282], ["O", 0.4831, 0.9973, 0.961], ["N", 0.909, 0.2542, 0.7365], ["O", 0.009, 0.0163, 0.6781], ["Hf", 0.4925, 0.1476, 0.9301], ["Hf", 0.8044, 0.4949, 0.804], ["Hf", 0.0251, 0.1967, 0.7025], ["O", 0.5122, 0.0192, 0.7825], ["Hf", 0.254, 0.8933, 0.8813], ["O", 0.1998, 0.704, 0.903], ["Hf", 0.7899, 0.9108, 0.7595], ["N", 0.8348, 0.4753, 0.8494], ["N", 0.6773, 0.2952, 0.7207], ["Al", 0.3059, 0.6757, 0.8298], ["N", 0.4745, 0.9808, 0.6784], ["Al", 0.268, 0.3309, 0.8127], ["N", 0.175, 0.324, 0.9562], ["N", 0.3174, 0.8262, 0.7309], ["Al", 0.4461, 0.3196, 0.8717], ["N", 0.6438, 0.8359, 0.955], ["O", 0.6859, 0.5838, 0.8222], ["Al", 0.5576, 0.6304, 0.811], ["Al", 0.6885, 0.6864, 0.6916], ["Al", 0.4346, 0.5683, 0.8773], ["N", 0.3749, 0.1743, 0.6759], ["Hf", 0.1411, 0.7321, 0.7638], ["O", 0.7903, 0.0782, 0.7829], ["Hf", 0.1781, 0.4867, 0.9353], ["O", 0.5005, 0.5114, 0.9586], ["O", 0.3116, 0.3484, 0.8521], ["N", 0.8244, 0.16, 0.9566], ["O", 0.5277, 0.2452, 0.8476], ["N", 0.979, 0.9868, 0.9522], ["Al", 0.9539, 0.8707, 0.7043], ["O", 0.3191, 0.6624, 0.9586], ["Hf", 0.9191, 0.9694, 0.8798], ["Hf", 0.583, 0.8913, 0.8655], ["Hf", 0.1702, 0.6704, 0.6969], ["O", 0.9962, 0.5253, 0.6737], ["Hf", 0.3567, 0.4972, 0.7068], ["O", 0.3323, 0.1433, 0.9585], ["Hf", 0.5178, 0.8449, 0.6985], ["O", 0.0041, 0.4789, 0.959], ["O", 0.1958, 0.3396, 0.6773], ["N", 0.3539, 0.155, 0.7375], ["Hf", 0.4608, 0.8352, 0.9353], ["O", 0.9849, 0.0373, 0.7337], ["N", 0.6561, 0.819, 0.6757], ["O", 0.2088, 0.9283, 0.7855], ["O", 0.1885, 0.3636, 0.7352], ["O", 0.7654, 0.9916, 0.9017], ["N", 0.9643, 0.9642, 0.7918], ["O", 0.2581, 0.0058, 0.8431], ["O", 0.384, 0.8571, 0.8449], ["Hf", 0.7063, 0.1899, 0.7609], ["N", 0.3267, 0.6459, 0.6795], ["Hf", 0.4382, 0.0507, 0.8224], ["O", 0.4813, 0.4395, 0.7347], ["Hf", 0.4502, 0.3151, 0.769], ["O", 0.1008, 0.3062, 0.8033], ["N", 0.8839, 0.2184, 0.6775], ["Hf", 0.1718, 0.1559, 0.9355], ["O", 0.1232, 0.8051, 0.9599], ["O", 0.5097, 0.7277, 0.9022], ["N", 0.5361, 0.5072, 0.6802], ["O", 0.6389, 0.9532, 0.7374], ["O", 0.9055, 0.2471, 0.8516], ["Al", 0.8099, 0.999, 0.9415], ["Hf", 0.8372, 0.3223, 0.9368], ["O", 0.6159, 0.7691, 0.7839], ["Hf", 0.0514, 0.8573, 0.8187], ["N", 0.9697, 0.6778, 0.793], ["Hf", 0.0568, 0.399, 0.7628], ["O", 0.6588, 0.3045, 0.9575], ["O", 0.804, 0.7728, 0.9035], ["N", 0.5644, 0.5097, 0.8863], ["O", 0.7718, 0.9485, 0.846], ["N", 0.0547, 0.5513, 0.7347], ["N", 0.2718, 0.6855, 0.7892], ["O", 0.2724, 0.1961, 0.7928], ["Hf", 0.0388, 0.573, 0.8747], ["O", 0.1057, 0.9355, 0.9014], ["Hf", 0.7307, 0.2627, 0.8598], ["Hf", 0.8737, 0.366, 0.7044], ["O", 0.2737, 0.4674, 0.898], ["O", 0.0563, 0.1179, 0.8488], ["O", 0.907, 0.8119, 0.8518]]}, "definitions": "The barrier for holes is the channel's valence edge less the insulator's, and that for electrons is the insulator's conduction edge less the channel's. By our own rule, the glass's valence edge passes over one filled level for every 20 anions, which in oxides usually puts it 0.2 to 0.7 eV under the highest, and with nitrogen can put it further. Its conduction edge passes over up to as many empty levels that are spread over fewer than ten atoms.", "run_times": ["r²SCAN and HSE06 on the channel's crystal (4 atoms): 11 s on 16 vCPUs (Intel Xeon).", "melt, quench and vibrations of the glass with PET-MAD, 6 runs (106 atoms): 945 to 2,847 s each on 4 vCPUs (AMD EPYC, Intel Xeon).", "r²SCAN relaxation of the glass in the DFT code, 6 runs (106 atoms): 215 to 670 s each on 16 vCPUs (AMD EPYC, Intel Xeon).", "levels of the glass in the DFT code, once with HSE06 and twice with dielectric-dependent PBE0, 6 runs (106 atoms): 436 to 1,176 s each on 16 vCPUs (AMD EPYC, Intel Xeon).", "melt and quench of the insulator on the channel with PET-MAD, 10 runs (282 atoms): 505 to 1,475 s each on 16 vCPUs (AMD EPYC, Intel Xeon).", "r²SCAN relaxation of the stack in the DFT code, 10 runs (372 atoms): 505 to 1,311 s each on 16 vCPUs (Intel Xeon)."]}